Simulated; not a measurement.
{"formula": "Y2TiO5", "space_group": "Pnma", "property": "Seebeck coefficient against doping and temperature", "of": {"carriers": "holes"}, "method": {"name": "Boltzmann equation at a constant relaxation time, on HSE06's bands with spin–orbit coupling, as our own script fitted them to its levels and r²SCAN's", "program": "The DFT code and BoltzTraP2 26.3.1", "known_error": "In our only tests with gaps over 1 eV in r²SCAN, on three oxides and TiCoSb, whose gaps reach 2.2 eV, it fell short of all 14 measured coefficients, typically by a third. Our checks add no k-points between the lines that a note describes, so a value can occasionally be off by several times what they show, above all where many bands cross near an edge, as in a supercell."}, "notes": ["Each mass is that of one parabolic band with as many holes and the same conductivity or Seebeck coefficient.", "While one sign of carrier conducts, the coefficient depends on how the relaxation time changes with energy, and not on its length. The second set of values has scattering in proportion to the density of states, which in doped crystals missed measurements by more, nearly always falling short, and sometimes had the wrong sign.", "The highest power factor is sought among the dopings of 10¹⁷ to 10²¹ per cm³ that give the coefficient the carriers' own sign, and leave the Fermi level within 0.5 eV of the gap.", "Doping only moves the Fermi level in the static crystal's bands, which is crude at 10²¹ per cm³. Phonon drag and polarons are left out, and whether the crystal can be so doped or so heated isn't calculated.", "The remaining notes are on the crystal's structure and ground state.", "In a wide-gap oxide of Ti, V, Nb, Ta, Mo or W, the gap in r²SCAN is typically 0 to 15% below the measured edge of absorption, by our tests."], "caution": "Some of these results are doubtful; see the notes after them.", "values": {"net_doping_per_cm3": [1e+18, 1e+19, 1e+20, 1e+21], "seebeck_coefficient_microvolt_per_K": {"300 K": [702, 503, 304, 105], "600 K": [751, 552, 354, 154], "900 K": [786, 588, 390, 192]}, "seebeck_coefficient_with_scattering_by_density_of_states_microvolt_per_K": {"300 K": [688, 489, 291, 88], "600 K": [728, 530, 331, 126], "900 K": [758, 559, 360, 159]}, "seebeck_coefficient_by_axis_microvolt_per_K": {"a": {"300 K": [677, 479, 282, null], "600 K": [826, 628, 432, 258], "900 K": [895, 696, 499, 306]}, "b": {"300 K": [703, 505, 306, 102], "600 K": [750, 552, 353, 154], "900 K": [785, 587, 388, 191]}, "c": {"300 K": [701, 502, 304, 107], "600 K": [749, 551, 352, 152], "900 K": [783, 584, 386, 187]}}, "conductivity_over_relaxation_time_1e18_per_ohm_m_s": {"300 K": [0.015, 0.15, 1.5, 14], "600 K": [0.011, 0.11, 1.1, 10], "900 K": [0.0081, 0.081, 0.8, 7.1]}, "conductivity_over_relaxation_time_by_axis_1e18_per_ohm_m_s": {"a": {"300 K": [0.00047, 0.0047, 0.045, null], "600 K": [0.00043, 0.0043, 0.043, 0.43], "900 K": [0.00048, 0.0048, 0.048, 0.49]}, "b": {"300 K": [0.022, 0.22, 2.2, 21], "600 K": [0.017, 0.17, 1.7, 15], "900 K": [0.012, 0.12, 1.2, 11]}, "c": {"300 K": [0.021, 0.21, 2.1, 20], "600 K": [0.017, 0.17, 1.6, 15], "900 K": [0.012, 0.12, 1.2, 10]}}, "fermi_level_below_the_valence_band_top_eV": {"300 K": [-0.16, -0.1, -0.03, 0.05], "600 K": [-0.36, -0.24, -0.12, 0.02], "900 K": [-0.59, -0.41, -0.23, -0.04]}, "conductivity_mass_in_electron_masses": {"300 K": [1.9, 1.9, 1.9, 2.1], "600 K": [2.5, 2.5, 2.5, 2.8], "900 K": [3.5, 3.5, 3.5, 4.0]}, "seebeck_mass_in_electron_masses": {"300 K": [5.0, 5.0, 4.9, 3.8], "600 K": [3.7, 3.7, 3.6, 3.2], "900 K": [3.2, 3.2, 3.2, 3.0]}, "highest_power_factor_over_relaxation_time_1e10_W_per_m_K2_s": {"300 K": 19, "600 K": 25, "900 K": 26}, "doping_at_that_power_factor_per_cm3": {"300 K": 4e+20, "600 K": 7e+20, "900 K": 1e+21}, "seebeck_coefficient_at_that_power_factor_microvolt_per_K": {"300 K": 178, "600 K": 191, "900 K": 195}, "gap_of_these_bands_eV": 5.19}, "structure": {"cell": {"a": 10.34, "b": 3.687, "c": 11.242}, "sites": [["Y", "4c", 0.1158, 0.25, 0.2232], ["Y", "4c", 0.1363, 0.25, 0.5563], ["Ti", "4c", 0.1735, 0.25, 0.8809], ["O", "4c", 0.0063, 0.25, 0.846], ["O", "4c", 0.2248, 0.25, 0.0429], ["O", "4c", 0.256, 0.25, 0.7299], ["O", "4c", 0.2653, 0.25, 0.3836], ["O", "4c", 0.4944, 0.25, 0.1052]], "relaxed_in": "r²SCAN", "starting_structure": "a calculated one from the Materials Project"}, "ground_state": {"method": "r²SCAN", "program": "dft", "energy_above_hull_meV_per_atom": 0, "magnetic_order": "none"}, "notes_on_the_results": {"notes": ["The bands are r²SCAN's, corrected by a fit to HSE06's own levels at 38 k-points. Near the edges the fit misses a point that is left out of it by about 8 meV, on average.", "The bands have a gap of 5.19 eV, against a gap of 3.86 eV in r²SCAN with spin–orbit coupling.", "Within 0.3 eV of their top, the valence bands have maxima at a point near k = (0.03, 0.39, 0) (2 valleys), at a point near k = (0.5, 0.36, 0) (2 valleys, 0.01 eV lower), at Γ (one valley, 0.13 eV lower), at the zone-boundary point k = (0.5, 0.5, 0) (one valley, 0.15 eV lower) and further off at other points. Here k is in the reciprocal axes of the conventional cell. Valleys with a barrier of under 15 meV between them count as one. Where two bands cross, the interpolation can make the crossing look like a valley.", "The sums count the calculated bands' states within 1.2 eV of the band edges, with BoltzTraP2's limit on the Fermi function's argument (fd._FD_XMAX) set to 60. For the second set, our script finds the mean squared velocity at each energy in bins of 0.005 meV, on up to eight randomly shifted k-meshes.", "BoltzTraP2 interpolated the bands from 245 k-points that symmetry leaves distinct, and misses further points near the edges by about 1 meV. The crystal's lattice planes lie up to 11.2 Å apart, so each k-point near a band edge was put on a line of 12 across the zone, at right angles to those planes. As a check, the sums were repeated with lines of half as many, and with a Fourier series that is smoother from one line to the next, each time with other random shifts. That changes the given tables of Seebeck coefficients and conductivities by 4% or less, with a coefficient's size taken as at least 86 μV/K and at most 500. The values along an axis are null wherever it conducts under 2% as well as the best, since the fit's errors of a few meV can exceed the bands' own dispersion along it.", "The values without an axis are for grains of all orientations side by side. It can conduct under 5% as well along a as it does at best, so the coefficient there is of little use."]}, "run_times": {"this_property": ["r²SCAN+SOC single point with band energies, 8 runs (32 atoms, 24 k-points): from 19 s (bands at 8 k-points) to 2.5 min (bands at 55 k-points) on 16 vCPUs, summing to 10 min.", "Gaussian-process model of a hybrid's correction to the bands, 3 runs: 1 to 2 s each on 4 vCPUs (AMD EPYC), summing to 5 s.", "HSE06+SOC single point with band energies, 5 runs (32 atoms, 12 k-points, bands at 6 k-points, light settings): 2.2 to 2.5 min each on 32 vCPUs (AMD EPYC), summing to 12 min.", "BoltzTraP2, band interpolation and Boltzmann transport, 3 runs (32 atoms, 34 bands): from 35 s (126 irreducible k-points) to 44 s (245 irreducible k-points) on 4 vCPUs (Intel Xeon), summing to 1.9 min.", "BoltzTraP2, band interpolation and search for valleys (32 atoms, 34 bands, 87 irreducible k-points): 2 s on 4 vCPUs (Intel Xeon).", "Together these used 9.2 vCPU-hours."]}}